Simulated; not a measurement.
{"formula": "Zr3Co4Ge2Si2", "space_group": "Immm", "property": "magnetic ground state among collinear orders", "method": {"name": "r²SCAN", "program": "dft", "known_error": "On metals of V to Ni other than oxides and halides in our tests, it told rightly whether a magnet has a net moment or is an antiferromagnet in 82 of 96, made strong magnets' net moments 14% too large on average, and gave moments to 13 of 22 that have no magnetic order. Its competing phases and elements may have used any of our builds. Put on one zero, their energies agreed within 0.13 meV per atom in nine of ten, but about one magnetic run in fifty ended in another state."}, "notes": ["The moments are spins alone, and a site's is that within a sphere whose radius is about 0.4 of its atom's shortest bond.", "A label such as Zr1 counts that element's sites, in the structure's order.", "Plain r²SCAN's moments in the antiferromagnetic metals that we tested were about right where the measured ones are large, but 1 to 2 μB too high where those are about 2 μB or less. Plain r²SCAN also gives moments, small or large, to many metals that have no magnetic order."], "caution": "Some of these results are doubtful; see the notes after them.", "structure": {"cell": {"a": 3.844, "b": 6.45, "c": 12.881}, "sites": [["Zr", "2a", 0, 0, 0], ["Zr", "4j", 0.5, 0, 0.37], ["Co", "8l", 0, 0.3028, 0.3202], ["Ge", "4h", 0, 0.2012, 0.5], ["Si", "4i", 0, 0, 0.2162]], "relaxed_in": "r²SCAN", "starting_structure": "a calculated one from the Open Quantum Materials Database"}, "values": {"magnetic_order": "antiferromagnetic", "kind_of_order_is_decided_in_this_method": true, "net_moment_μB_per_formula_unit": 0.0, "site_moments_μB": {"Zr1": [0.16, -0.16], "Co": [1.07, -1.07, 0.91, -0.91]}, "list_of_orders": [{"order": "the ground state's order (spins opposed in none of the Co–Co pairs at 2.54 Å, half at 2.73 Å, none at 3.84 Å and none at 4.62 Å)", "energy_meV_per_magnetic_atom": -20}, {"order": "parallel spins (0.8 μB on Co)", "energy_meV_per_magnetic_atom": 0}, {"order": "spins opposed in none of the Co–Co pairs at 2.54 Å, half at 2.73 Å, all at 3.84 Å and none at 4.62 Å", "energy_meV_per_magnetic_atom": 8.3}, {"order": "spins opposed in none of the Co–Co pairs at 2.54 Å, all at 2.73 Å, none at 3.84 Å and none at 4.62 Å", "energy_meV_per_magnetic_atom": 9.2}, {"order": "spins opposed in all of the Co–Co pairs at 2.54 Å, none at 2.73 Å, none at 3.84 Å and all at 4.62 Å (0.8 μB on Co)", "energy_meV_per_magnetic_atom": 18.6}]}, "ground_state": {"method": "r²SCAN", "program": "dft", "energy_above_hull_meV_per_atom": 0}, "notes_on_the_results": {"notes": ["By their coarse meshes of k-points, the list's energies can be several meV off.", "Spins are parallel out to 2.54 Å, and opposed in half of the Co–Co pairs at 2.73 Å and in none at 3.84 Å. The spins form (011) layers 1.4 to 2.2 Å apart, three up and three down.", "This is the lowest state found from 18 collinear starts. The list's distances and energies, per Co, are from rougher runs with fewer k-points, on the structure relaxed from parallel spins. With the two compared states relaxed and with the full k-points, this state lies 21 meV per Co below parallel spins. The list leaves out further states, from +12.9 up.", "In its magnetic order, a distortion shifts atoms by up to 0.01 Å, which is averaged out in the structure that is given."]}}